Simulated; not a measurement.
{"formula": "KTlCuBr4", "space_group": "P2_1/m", "property": "relaxed structure and formation energy", "method": {"name": "r²SCAN+rVV10", "program": "our DFT code"}, "notes": ["A learned potential took the relaxation's first steps, and DFT finished it. No distortion of lower symmetry was looked for, except any that an order of spins or orbitals brings, so the crystal may be unstable against one.", "The values with spin–orbit coupling rest on a further run, with no atom moved and the spins started along c. All the others leave it out. In our tests on six compounds, our DFT code and VASP differed by 0.01 eV per atom on average in the coupling's effect on the formation energy.", "The hull is built from a list of measured and predicted phases of these elements, in the same method. Most of those were relaxed by a learned potential and then loosely by DFT, which in a few left the potential's cell as it was.", "In our tests the cohesive energies of 22 transition metals missed by 0.4 eV per atom on average, and a compound carries its elements' errors in proportion.", "Without spin–orbit coupling, which lowers free atoms of Tl, Pb, Bi and Po, the cohesive energy is too high.", "A label such as Br1 counts that element's sites, in the structure's order.", "The formation energy is relative to bcc K, hcp Tl, fcc Cu and solid Br₂.", "Our list of phases has no other structure of this formula, so none was compared.", "r²SCAN binds monovalent Cu in halides too weakly against divalent Cu and the metal, by 0.3 to 0.5 eV for each Cu atom in our tests against measurement. So it makes the real CuCl, CuBr and CuI unstable, and halides with less Cu too stable.", "Its gap is called direct or indirect in the zone of the magnetic cell, which is twice as large as the crystal's primitive cell and folds its bands.", "Without a U, the gap in r²SCAN+rVV10 of a compound with moments on an open d shell can be several times too narrow.", "r²SCAN+rVV10 can choose the wrong magnetic order, or give one to a crystal that really has none."], "caution": "Some of these results are doubtful; see the notes after them.", "values": {"formation_energy_eV_per_atom": -0.987, "energy_above_hull_meV_per_atom": 34, "cohesive_energy_eV_per_atom": 2.89, "band_gap_eV": 0.22, "gap_is_direct": false, "least_direct_gap_eV": 0.28, "density_g_per_cm3": 4.87, "volume_Å3_per_atom": 30.53, "magnetic_order": "antiferromagnetic", "kind_of_order_is_decided_in_this_method": true, "net_moment_μB_per_formula_unit": 0.0, "formation_energy_with_spin_orbit_eV_per_atom": -0.961, "band_gap_with_spin_orbit_eV": 0.21, "dimensions_of_bonding": 3, "is_polar": false, "nearest_neighbours_Å": {"Cu–Br": 2.34, "K–Br": 3.22, "Tl–Br": 3.26}, "neighbours": {"K": "8 Br at 3.22 to 3.54 Å [1 more Br at 4.24 Å]", "Tl": "8 Br at 3.26 to 3.48 Å", "Cu": "4 Br (2 at 2.34 and 2 at 2.42 Å) [CuBr₄ tetrahedron, angles 95 to 113°]", "Br1": "1 Cu at 2.42 Å, 1 K at 3.22 Å and 3 Tl (1 at 3.26 and 2 at 3.48 Å)", "Br2": "1 Cu at 2.42 Å, 3 K (1 at 3.28 and 2 at 3.54 Å) and 1 Tl at 3.32 Å", "Br3": "1 Cu at 2.34 Å, 2 K at 3.37 and 3.38 Å and 2 Tl at 3.41 and 3.47 Å"}, "shortest_distances_of_other_pairs_Å": {"K–Cu": 3.87}, "lowest_mixture_of_other_formulas": [{"formula": "KCuBr3", "space_group": "P2_1/c", "share_of_atoms": 0.714, "formation_energy_eV_per_atom": -1.048, "structure_is_by_analogy": true}, {"formula": "TlBr", "space_group": "Pm-3m", "share_of_atoms": 0.286, "formation_energy_eV_per_atom": -0.954, "structure_is_from": "the Materials Project"}], "energy_above_that_mixture_meV_per_atom": 34}, "structure": {"cell": {"a": 7.256, "b": 6.762, "c": 9.18, "beta": 108.42}, "sites": [["K", "2e", 0.2313, 0.25, 0.0484], ["Tl", "2e", 0.3027, 0.25, 0.5833], ["Cu", "2e", 0.7934, 0.25, 0.2085], ["Br", "2e", 0.5836, 0.25, 0.3676], ["Br", "2e", 0.6173, 0.25, 0.9358], ["Br", "4f", -0.0228, 0.0055, 0.7284]], "relaxed_in": "r²SCAN+rVV10", "before_relaxation": {"source": "a calculated one from the Alexandria database", "space_group": "P2_1/m", "cell": {"a": 7.72, "b": 6.784, "c": 9.315, "beta": 107.33}, "sites": [["K", "2e", 0.2457, 0.25, 0.0601], ["Tl", "2e", 0.3001, 0.25, 0.5747], ["Cu", "2e", 0.7783, 0.25, 0.1955], ["Br", "2e", 0.5893, 0.25, 0.3674], ["Br", "2e", 0.608, 0.25, 0.9308], ["Br", "4f", 0.0016, 0.0091, 0.7385]]}}, "notes_on_the_results": {"notes": ["Through its 8 Br, Tl shares edges with 4 Tl and 3 Cu, and corners with 2 Tl and 2 Cu. Through its 4 Br, Cu shares edges with 3 Tl, and corners with 2 Tl. That count leaves out K.", "Spin–orbit coupling changes the gap by at most a third, and on average narrows the direct gaps by under a third of the least one, so the bands are taken not to be inverted by it. Its band edges weren't searched for again with spin–orbit coupling, so its gap with that may be too wide."], "on_the_method": {"known_error": "On compounds with a large volume per atom in our tests, it missed measured formation enthalpies by 0.06 eV per atom and volumes by 1.7% on average. Its competing phases and elements may have used any of our builds. Put on one zero, their energies agreed within 0.13 meV per atom in nine of ten, but about one magnetic run in fifty ended in another state."}}, "run_times": {"relaxation_and_ground_state": ["The learned potential PET-MAD, first guess at the structure, which DFT may not use (14 atoms): 7 s on 4 vCPUs (AMD EPYC).", "Our DFT code, r²SCAN+rVV10 single point (14 atoms, 24 k-points, spin-polarised): 25 s on 4 vCPUs (Intel Xeon).", "Our DFT code, r²SCAN+rVV10 single point, 15 runs (light settings): from 5 s (14 atoms, 72 k-points) to 23 s (28 atoms, 36 k-points, spin-polarised) on 16 vCPUs (Intel Xeon), summing to 3.6 min.", "Our DFT code, r²SCAN+rVV10 relaxation, 4 runs (spin-polarised): from 22 s (14 atoms, 200 k-points, 2 steps) to 76 s (28 atoms, 30 k-points, 8 steps) on 16 vCPUs (Intel Xeon), summing to 3.3 min.", "Our DFT code, r²SCAN+rVV10 single point with band energies, 4 runs (28 atoms, spin-polarised): from 36 s (3×3×3 k-mesh, bands at 14 k-points) to 1.8 min (48 k-points, bands at 105 k-points) on 16 vCPUs (Intel Xeon), summing to 4.6 min.", "Our DFT code, r²SCAN+rVV10+SOC single point with band energies (28 atoms, 3×3×3 k-mesh, bands at 14 k-points): 1.7 min on 16 vCPUs (Intel Xeon).", "Together these used 3.6 vCPU-hours."]}}